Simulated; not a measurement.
{"formula": "Cs2Li2ThTe4", "space_group": "C2/m", "property": "phonon spectrum", "method": {"name": "harmonic phonons by finite displacements in r²SCAN+rVV10", "program": "The DFT code for the forces and phonopy 4.13 for the interpolation, with our own scripts for the force constants and sums", "known_error": "In our tests of r²SCAN on insulators without moments, the highest optical frequency at Γ, without any longitudinal shift, was typically 1.3% from the measured one (91 crystals) and the entropy at 298 K 1.2% (62), with nine in ten within about 6 and 4%, but one soft polar mode was 30% too low."}, "notes": ["The force constants are from frozen waves at 6 distinct wavevectors, on a superlattice that is at least 9 Å across.", "The LO–TO splitting is from Born charges and ε∞ found by perturbation theory with r²SCAN.", "On a superlattice under 10 Å across the displacements may be off by 5% or more, since it has few of the long waves on which they rest.", "The sums over the modes are given whether or not the crystal survives to each temperature, and leave out anharmonicity and thermal expansion.", "An instability between the calculated wavevectors could be missed, as could a weak one to a uniform strain.", "The Debye temperature is that of a Debye spectrum with the same mean frequency, and can lie far from the usual one, which rests on the sound waves.", "The dispersion's lines are in the reciprocal axes of the conventional cell, and run from Γ up to the wave that doubles the primitive cell. A point with * is interpolated, which is least sure for the lowest branches, and can make a real mode imaginary. At ζ = 0 the longitudinal modes have their shift for that direction. On a superlattice under 10 Å across, a low mode with * can be off by half or more, as one was in our test of HfVGe.", "Wavevectors q are in the reciprocal axes of the conventional cell.", "The vibrations are calculated without spin–orbit coupling, which can shift them with such heavy atoms.", "The remaining notes are on the crystal's structure and ground state.", "The gap in r²SCAN+rVV10 is typically 20 to 30% too narrow, by our tests.", "With spin–orbit coupling a gap in r²SCAN+rVV10 is usually too narrow, so it needn't be nearer the real one than the gap without."], "structure": {"cell": {"a": 16.936, "b": 4.648, "c": 8.765, "beta": 109.05}, "sites": [["Cs", "4i", 0.1382, 0, 0.5637], ["Li", "4i", 0.3189, 0, 0.0142], ["Th", "2a", 0, 0, 0], ["Te", "4i", 0.1937, 0, 0.1644], ["Te", "4i", 0.483, 0, 0.2322]], "relaxed_in": "r²SCAN+rVV10", "starting_structure": "a calculated one from the Alexandria database"}, "values": {"has_imaginary_modes": false, "highest_frequency_cm-1": 345, "optical_frequencies_at_gamma_cm-1": [45, 50, 52, 52, 56, 60, 62, 69, 70, 72, 84, 90, 100, 105, 108, 126, 128, 129, 273, 288, 304, 306, 307, 328], "frequencies_at_zone_boundary_cm-1": {"q = (0, 0, 1/2)": [21, 26, 42, 43, 43, 46, 47, 57, 58, 63, 66, 70, 70, 87, 94, 101, 104, 109, 127, 129, 141, 273, 288, 304, 307, 310, 328], "q = (1, 0, 1/2)": [26, 32, 34, 38, 38, 44, 58, 58, 61, 63, 71, 72, 77, 77, 89, 101, 104, 107, 126, 133, 149, 274, 294, 304, 310, 312, 328], "q = (1, 0, 0)": [29, 31, 38, 39, 46, 47, 51, 52, 60, 62, 67, 72, 77, 79, 90, 100, 105, 112, 129, 129, 146, 274, 297, 304, 306, 312, 328], "q = (1/2, 1/2, 1/2)": [38, 45, 47, 49, 55, 57, 58, 58, 64, 66, 75, 76, 78, 90, 91, 104, 106, 111, 126, 130, 130, 271, 272, 291, 294, 341, 344], "q = (1/2, 1/2, 0)": [45, 46, 48, 52, 53, 55, 57, 59, 63, 65, 72, 75, 78, 90, 92, 99, 107, 111, 127, 130, 135, 271, 272, 290, 294, 341, 345]}, "dispersion_cm-1": {"(ζ, 0, 0)": {"ζ = 0": [0, 0, 0, 45, 50, 52, 52, 56, 62, 62, 69, 70, 73, 86, 90, 100, 105, 108, 128, 129, 153, 273, 303, 304, 307, 309, 328], "ζ = 1/2*": [17, 19, 30, 44, 45, 49, 51, 58, 60, 61, 68, 72, 72, 85, 90, 100, 105, 110, 128, 130, 149, 273, 300, 304, 308, 310, 328], "ζ = 1": [29, 31, 38, 39, 46, 47, 51, 52, 60, 62, 67, 72, 77, 79, 90, 100, 105, 112, 129, 129, 146, 274, 297, 304, 306, 312, 328]}, "(0, ζ, 0)": {"ζ = 0": [0, 0, 0, 45, 50, 51, 52, 56, 61, 64, 69, 70, 72, 84, 90, 100, 108, 126, 128, 129, 141, 273, 288, 306, 307, 317, 328], "ζ = 1/2*": [44, 46, 50, 51, 52, 56, 58, 61, 62, 64, 70, 76, 78, 90, 92, 99, 106, 111, 127, 130, 135, 271, 272, 290, 294, 342, 344], "ζ = 1": [29, 31, 38, 39, 46, 47, 51, 52, 60, 62, 67, 72, 77, 79, 90, 100, 105, 112, 129, 129, 146, 274, 297, 304, 306, 312, 328]}, "(0, 0, ζ)": {"ζ = 0": [0, 0, 0, 45, 50, 52, 52, 56, 61, 62, 69, 70, 83, 85, 90, 100, 105, 108, 127, 128, 140, 273, 288, 304, 307, 310, 328], "ζ = 1/4*": [14, 17, 26, 44, 48, 49, 50, 54, 62, 62, 69, 70, 75, 85, 93, 101, 105, 108, 127, 129, 140, 273, 288, 304, 307, 310, 328], "ζ = 1/2": [21, 26, 42, 43, 43, 46, 47, 57, 58, 63, 66, 70, 70, 87, 94, 101, 104, 109, 127, 129, 141, 273, 288, 304, 307, 310, 328]}}, "density_of_states": {"bin_width_cm-1": 20, "percent_of_modes": [1, 6, 23, 19, 8, 9, 10, 1, 0, 0, 0, 0, 0, 5, 8, 3, 4, 2]}, "mean_frequency_cm-1": 127, "mean_frequency_by_element_cm-1": {"Cs": 55, "Li": 296, "Th": 89, "Te": 88}, "debye_temperature_of_the_mean_frequency_K": 243, "widest_gap_cm-1": 114, "branch_groups": [{"branches": 21, "range_cm-1": [0, 153], "kinetic_energy_percent": {"Te": 56, "Cs": 29, "Th": 14}}, {"branches": 6, "range_cm-1": [267, 345], "kinetic_energy_percent": {"Li": 97}}], "zero_point_energy_meV_per_atom": 23.6, "vibrational_free_energy_meV_per_atom": {"50 K": 22, "100 K": 14, "200 K": -16, "298 K": -57, "600 K": -225, "1000 K": -509}, "vibrational_entropy_J_per_K_mol_atoms": {"50 K": 9.6, "100 K": 20.7, "200 K": 35.2, "298 K": 44.5, "600 K": 61.5, "1000 K": 74.1}, "isochoric_heat_capacity_J_per_K_mol_atoms": {"50 K": 13.2, "100 K": 18.7, "200 K": 22.6, "298 K": 23.8, "600 K": 24.6, "1000 K": 24.8}, "isochoric_specific_heat_at_298_K_J_per_g_K": 0.21, "mean_on_site_force_constant_N_per_m": {"Cs": 25, "Li": 37, "Th": 134, "Te": 68}, "rms_displacement_along_one_axis_at_298_K_Å": {"Cs": 0.151, "Li": 0.152, "Th": 0.101, "Te": 0.12}, "rms_displacement_along_one_axis_at_0_K_Å": {"Cs": 0.05, "Li": 0.095, "Th": 0.033, "Te": 0.043}, "rms_displacement_by_axis_at_298_K_Å": {"Cs": {"a": 0.154, "b": 0.156, "c": 0.149}, "Li": {"a": 0.143, "b": 0.143, "c": 0.168}, "Th": {"a": 0.099, "b": 0.093, "c": 0.111}, "Te": {"a": 0.119, "b": 0.116, "c": 0.126}}}, "ground_state": {"method": "r²SCAN+rVV10", "program": "dft", "energy_above_hull_meV_per_atom": 0, "magnetic_order": "none"}, "notes_on_the_results": {"notes": ["The optical frequencies at Γ are without the shift of the longitudinal modes, which takes none above the highest.", "The zone's boundary is listed only where a wave doubles the cell. The softest mode there has 54% of its kinetic energy on Te, 28% on Th and 17% on Cs, and moves the atoms mostly along b."]}, "run_times": {"this_property": ["r²SCAN+rVV10 single point (9 atoms, 80 k-points): 32 s on 4 vCPUs (Intel Xeon).", "r²SCAN+rVV10 single point, 85 runs: from 6 s (9 atoms, 80 k-points) to 50 s (18 atoms, 40 k-points) on 16 vCPUs, summing to 37 min.", "r²SCAN DFPT permittivity and Born charges with their ground state (9 atoms, 60 k-points, further k-points of its own for the field's response): 46 s on 16 vCPUs (Intel Xeon).", "phonopy, phonon spectrum and thermal properties from given force constants (9 atoms): 2 s on 4 vCPUs (AMD EPYC).", "phonopy, phonon density of states from given force constants (9 atoms): 1 s on 4 vCPUs (AMD EPYC).", "phonopy, phonon dispersion from given force constants (9 atoms): 1 s on 4 vCPUs (AMD EPYC).", "Together these used 10 vCPU-hours."]}}